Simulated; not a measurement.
{"formula": "CaCuPdF6", "space_group": "P4_2nm", "property": "relaxed structure and formation energy", "method": {"name": "r²SCAN+U (U = 3 eV on Cu)", "program": "dft", "known_error": "On oxides, oxysalts and halides of mono- and divalent Cu in our tests, each left out of the fit of its elements' energies, it missed measured formation enthalpies by 0.02 eV per atom on average. Its competing phases and elements may have used any of our builds. Put on one zero, their energies agreed within 0.13 meV per atom in nine of ten, but about one magnetic run in fifty ended in another state."}, "notes": ["A learned potential took the relaxation's first steps, and DFT finished it. No distortion of lower symmetry was looked for, except any that an order of spins or orbitals brings, so the crystal may be unstable against one.", "The hull is built from a list of measured and predicted phases of these elements, in the same method. Most of those were relaxed by a learned potential and then loosely by DFT, which in a few left the potential's cell as it was.", "The energies of the metals with a U, and of O₂, F₂ and Cl₂, each have a shift that is fitted to measured formation enthalpies.", "A label such as F1 counts that element's sites, in the structure's order.", "The formation energy is relative to fcc Ca, Cu's fitted energy, fcc Pd (ferromagnetic in r²SCAN, unlike the real metal; the moments lower that metal by about 10 meV per Pd atom) and F₂'s fitted energy.", "Our list of phases has no other structure of this formula, so none was compared.", "r²SCAN+U can choose the wrong magnetic order, or give one to a crystal that really has none.", "Where Cu is beyond divalent, the gap and the moments can be false: r²SCAN with a U gave both to LaCuO₃, whose films are paramagnetic metals (Wang et al., arXiv:2504.07369, 2025)."], "caution": "Some of these results are doubtful; see the notes after them.", "structure": {"cell": {"a": 4.915, "c": 10.122}, "sites": [["Ca", "2a", 0, 0, 0], ["Cu", "2a", 0, 0, 0.334], ["Pd", "2a", 0, 0, 0.6704], ["F", "4c", 0.1842, 0.1842, 0.4971], ["F", "4c", 0.1935, 0.1935, 0.1777], ["F", "4c", 0.2223, 0.2223, 0.8316]], "relaxed_in": "r²SCAN+U (U = 3 eV on Cu)", "before_relaxation": {"source": "a calculated one from the Alexandria database", "space_group": "P4_2nm", "cell": {"a": 4.999, "c": 10.149}, "sites": [["Ca", "2a", 0, 0, 0], ["Cu", "2a", 0, 0, 0.3326], ["Pd", "2a", 0, 0, 0.6693], ["F", "4c", 0.1833, 0.1833, 0.4961], ["F", "4c", 0.1971, 0.1971, 0.1797], ["F", "4c", 0.2117, 0.2117, 0.8271]]}}, "values": {"formation_energy_eV_per_atom": -2.466, "energy_above_hull_meV_per_atom": 68, "band_gap_eV": 1.76, "gap_is_direct": false, "least_direct_gap_eV": 1.89, "density_g_per_cm3": 4.4, "volume_Å3_per_atom": 13.58, "magnetic_order": "antiferromagnetic", "kind_of_order_is_decided_in_this_method": true, "net_moment_μB_per_formula_unit": 0.0, "dimensions_of_bonding": 3, "is_polar": true, "nearest_neighbours_Å": {"Cu–F": 1.93, "Pd–F": 2.13, "Ca–F": 2.2}, "neighbours": {"Ca": "6 F (2 at 2.20, 2 at 2.25 and 2 at 2.30 Å) [CaF₆ octahedron, angles 74 to 101°]", "Cu": "6 F (2 at 1.93, 2 at 2.08 and 2 at 2.09 Å) [CuF₆ octahedron, angles 76 to 102°]", "Pd": "6 F (2 at 2.13, 2 at 2.17 and 2 at 2.25 Å) [PdF₆ octahedron, angles 72 to 100°]", "F1": "1 Cu at 2.09 Å, 1 Pd at 2.17 Å and 1 Ca at 2.20 Å", "F2": "1 Cu at 2.08 Å, 1 Pd at 2.13 Å and 1 Ca at 2.25 Å", "F3": "1 Cu at 1.93 Å, 1 Pd at 2.25 Å and 1 Ca at 2.30 Å"}, "shortest_distances_of_other_pairs_Å": {"Ca–Pd": 3.34, "Ca–Cu": 3.38, "Cu–Pd": 3.41}, "lowest_mixture_of_other_formulas": [{"formula": "CaCuF4", "space_group": "I4/mcm", "share_of_atoms": 0.667, "formation_energy_eV_per_atom": -3.088, "structure_is_from": "the Materials Project"}, {"formula": "PdF2", "space_group": "Pa-3", "share_of_atoms": 0.333, "formation_energy_eV_per_atom": -1.426, "structure_is_from": "the Materials Project"}], "energy_above_that_mixture_meV_per_atom": 68}, "notes_on_the_results": {"notes": ["Through its 6 F, Ca shares edges with 1 Cu and 1 Pd, and corners with 4 Cu and 4 Pd. Through its 6 F, Cu shares edges with 1 Ca and 1 Pd, and corners with 4 Ca and 4 Pd. Through its 6 F, Pd shares edges with 1 Ca and 1 Cu, and corners with 4 Ca and 4 Cu.", "The PdF₂ in the mixture lies 2 meV per atom below its usual form, which is in space group P4_2/mnm (COD 2310524).", "Occupations of the d shells' natural orbitals, out of 1 for each spin, with U = 3 eV on Cu: Cu, majority 1.00, 0.99 × 4 and minority 1.00 × 3, 0.99, 0.19.", "The electrons with a U may settle in several states, and this is the lowest that a search found in this cell.", "The band gap is indirect, from R to M. The least direct gap lies at R.", "The crystal has moments on Pd, which has no U, and in our tests on such compounds the gap in r²SCAN+U was typically a third of HSE06's."]}, "run_times": {"relaxation_and_ground_state": ["The learned potential PET-MAD, first guess at the structure, which DFT may not use (18 atoms): 11 s on 4 vCPUs (Intel Xeon).", "r²SCAN+U single point (18 atoms, 75 k-points, spin-polarised): 28 s on 4 vCPUs (AMD EPYC).", "r²SCAN+U search for the lowest filling of the orbitals, 2 runs (18 atoms, 18 k-points, spin-polarised, light settings): 24 s to 3.4 min each on 4 vCPUs (AMD EPYC).", "r²SCAN+U single point, 11 runs (18 atoms): from 12 s (75 k-points, light settings) to 31 s (75 k-points, spin-polarised, light settings) on 4 vCPUs (AMD EPYC), summing to 4.4 min.", "r²SCAN+U single point, 12 runs (spin-polarised): from 14 s (36 atoms, 32 k-points, light settings) to 28 s (18 atoms, 192 k-points) on 16 vCPUs (AMD EPYC), summing to 4.1 min.", "r²SCAN+U relaxation, 3 runs (18 atoms, spin-polarised): from 19 s (75 k-points, 5 steps) to 26 s (72 k-points, 7 steps) on 16 vCPUs (AMD EPYC), summing to 68 s.", "r²SCAN+U single point with band energies, 4 runs (18 atoms, 192 k-points, spin-polarised): from 25 s (bands at 9 k-points) to 38 s (bands at 67 k-points) on 16 vCPUs (AMD EPYC), summing to 1.9 min.", "Together these used 2.5 vCPU-hours."]}}